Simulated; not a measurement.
{"formula": "La2MoO5", "space_group": "I4/m", "property": "infrared spectrum", "method": {"name": "r²SCAN+U (U = 2.7 eV on Mo), from the harmonic vibrations at Γ and the Born charges, with those charges from Berry phases, and with the electronic permittivity in HSE06", "program": "dft", "known_error": "In our tests of r²SCAN on 200 measured infrared and Raman lines of 41 crystals, half of the frequencies were within 1.6% and nine in ten within 7%, soft ones worst, but no intensity was compared with a measurement; none of those tests was on a magnet."}, "notes": ["In our tests HSE06's electronic permittivity was 5% below the measured one in MnO, and 7 to 25% below PBEsol+U's in four oxides.", "By symmetry, the optical modes are 6Ag + 6Bg + 6Eg, seen in Raman spectra alone; 5Au + 6Eu, seen in infrared spectra alone; and 4Bu, seen in neither.", "Only a few kinds of bond are examined in naming a mode's motion, so it may also stretch others.", "The magnetic order has less symmetry than the atoms, and the modes are averaged over its domains, so any splitting that it causes is left out.", "The lines are at their harmonic, transverse frequencies, and a negative one is imaginary. Stability away from Γ wasn't calculated. Intensities are areas, averaged over directions and for a mole of the formula as it's written. A relative one has the largest as 100, and is null where symmetry forbids the line. Brackets give the direction of the field that is absorbed. Only the main shares of the kinetic energy are given.", "The remaining notes are on the crystal's structure and ground state.", "The gap in r²SCAN+U may be too narrow, but a U on Mo or W can also open a gap in a crystal that is really a metal.", "r²SCAN+U can choose the wrong magnetic order, or give one to a crystal that really has none.", "A U can give moments to a compound with one d electron that really has none, as it does the metal SrVO₃, and VO₂, whose ions really pair."], "caution": "Some of these results are doubtful; see the notes after them.", "structure": {"cell": {"a": 8.944, "c": 6.094}, "sites": [["La", "8h", 0.109, 0.321, 0], ["Mo", "4e", 0, 0, 0.2985], ["O", "4d", 0, 0.5, 0.25], ["O", "16i", 0.0936, 0.8122, 0.2342]], "relaxed_in": "r²SCAN+U (U = 2.7 eV on Mo)", "starting_structure": "a calculated one from the Open Quantum Materials Database"}, "values": {"infrared_active_lines": 11, "strongest_line_cm-1": null, "as_calculated_for_the_unstable_structure": {"strongest_line_cm-1": 296, "its_intensity_km_per_mol": 2162, "total_intensity_km_per_mol": 9577, "highest_polar_longitudinal_frequency_cm-1": 715, "lines": [{"frequency_cm-1": -222, "symmetry": "Bu", "relative_intensity": null, "raman_active": false, "kinetic_energy": "O 93%", "motion": "stretches La–O"}, {"frequency_cm-1": 101, "symmetry": "Ag", "relative_intensity": null, "raman_active": true, "kinetic_energy": "La 99%"}, {"frequency_cm-1": 106, "symmetry": "Eg", "relative_intensity": null, "raman_active": true, "kinetic_energy": "La 83%"}, {"frequency_cm-1": 107, "symmetry": "Eu (⊥ c)", "relative_intensity": 0, "raman_active": false, "kinetic_energy": "La 88%"}, {"frequency_cm-1": 115, "symmetry": "Au (∥ c)", "relative_intensity": 15, "raman_active": false, "kinetic_energy": "Mo 55%, La 30%, O 15%", "motion": "shifts MoO₄ groups"}, {"frequency_cm-1": 128, "symmetry": "Bg", "relative_intensity": null, "raman_active": true, "kinetic_energy": "La 100%"}, {"frequency_cm-1": 150, "symmetry": "Bg", "relative_intensity": null, "raman_active": true, "kinetic_energy": "La 99%"}, {"frequency_cm-1": 155, "symmetry": "Eg", "relative_intensity": null, "raman_active": true, "kinetic_energy": "Mo 46%, O 42%", "motion": "shifts MoO₄ groups"}, {"frequency_cm-1": 159, "symmetry": "Bu", "relative_intensity": null, "raman_active": false, "kinetic_energy": "La 85%, O 15%"}, {"frequency_cm-1": 174, "symmetry": "Eu (⊥ c)", "relative_intensity": 61, "raman_active": false, "kinetic_energy": "La 45%, O 28%, Mo 28%"}, {"frequency_cm-1": 175, "symmetry": "Au (∥ c)", "relative_intensity": 3, "raman_active": false, "kinetic_energy": "O 99%", "motion": "turns MoO₄ groups"}, {"frequency_cm-1": 192, "symmetry": "Eg", "relative_intensity": null, "raman_active": true, "kinetic_energy": "O 96%", "motion": "turns MoO₄ groups"}, {"frequency_cm-1": 201, "symmetry": "Ag", "relative_intensity": null, "raman_active": true, "kinetic_energy": "La 95%"}, {"frequency_cm-1": 244, "symmetry": "Ag", "relative_intensity": null, "raman_active": true, "kinetic_energy": "O 95%", "motion": "turns MoO₄ groups"}, {"frequency_cm-1": 263, "symmetry": "Au (∥ c)", "relative_intensity": 37, "raman_active": false, "kinetic_energy": "O 91%", "motion": "stretches La–O"}, {"frequency_cm-1": 280, "symmetry": "Au (∥ c)", "relative_intensity": 0, "raman_active": false, "kinetic_energy": "O 90%", "motion": "bends MoO₄ groups"}, {"frequency_cm-1": 291, "symmetry": "Ag", "relative_intensity": null, "raman_active": true, "kinetic_energy": "Mo 56%, O 43%", "motion": "shifts MoO₄ groups"}, {"frequency_cm-1": 294, "symmetry": "Bu", "relative_intensity": null, "raman_active": false, "kinetic_energy": "O 92%"}, {"frequency_cm-1": 296, "symmetry": "Eu (⊥ c)", "relative_intensity": 100, "raman_active": false, "kinetic_energy": "O 78%, Mo 18%", "motion": "stretches La–O"}, {"frequency_cm-1": 296, "symmetry": "Eg", "relative_intensity": null, "raman_active": true, "kinetic_energy": "O 83%", "motion": "stretches La–O"}, {"frequency_cm-1": 317, "symmetry": "Bg", "relative_intensity": null, "raman_active": true, "kinetic_energy": "O 100%", "motion": "bends MoO₄ groups"}, {"frequency_cm-1": 330, "symmetry": "Eu (⊥ c)", "relative_intensity": 0, "raman_active": false, "kinetic_energy": "O 97%", "motion": "turns MoO₄ groups"}, {"frequency_cm-1": 381, "symmetry": "Eg", "relative_intensity": null, "raman_active": true, "kinetic_energy": "O 90%", "motion": "bends MoO₄ groups"}, {"frequency_cm-1": 391, "symmetry": "Ag", "relative_intensity": null, "raman_active": true, "kinetic_energy": "O 60%, Mo 40%", "motion": "bends MoO₄ groups"}, {"frequency_cm-1": 413, "symmetry": "Bg", "relative_intensity": null, "raman_active": true, "kinetic_energy": "O 100%", "motion": "stretches La–O"}, {"frequency_cm-1": 423, "symmetry": "Bu", "relative_intensity": null, "raman_active": false, "kinetic_energy": "O 100%", "motion": "bends MoO₄ groups"}, {"frequency_cm-1": 439, "symmetry": "Eu (⊥ c)", "relative_intensity": 44, "raman_active": false, "kinetic_energy": "O 92%", "motion": "stretches La–O"}, {"frequency_cm-1": 473, "symmetry": "Au (∥ c)", "relative_intensity": 91, "raman_active": false, "kinetic_energy": "O 87%", "motion": "stretches Mo–O symmetrically"}, {"frequency_cm-1": 490, "symmetry": "Bg", "relative_intensity": null, "raman_active": true, "kinetic_energy": "O 100%", "motion": "bends MoO₄ groups"}, {"frequency_cm-1": 572, "symmetry": "Eg", "relative_intensity": null, "raman_active": true, "kinetic_energy": "O 87%", "motion": "stretches Mo–O antisymmetrically"}, {"frequency_cm-1": 581, "symmetry": "Eu (⊥ c)", "relative_intensity": 90, "raman_active": false, "kinetic_energy": "O 86%", "motion": "stretches Mo–O antisymmetrically"}, {"frequency_cm-1": 607, "symmetry": "Bg", "relative_intensity": null, "raman_active": true, "kinetic_energy": "O 99%", "motion": "stretches Mo–O antisymmetrically"}, {"frequency_cm-1": 759, "symmetry": "Ag", "relative_intensity": null, "raman_active": true, "kinetic_energy": "O 98%", "motion": "stretches Mo–O symmetrically"}]}}, "ground_state": {"method": "r²SCAN+U", "program": "dft", "energy_above_hull_meV_per_atom": 97, "magnetic_order": "antiferromagnetic"}, "notes_on_the_results": {"notes": ["The second strongest line, at 473 cm⁻¹, is 91% as strong as the strongest, so a small error could make them change places. No line or strength counts as a value, since the structure is unstable.", "The Born charges, as means over directions and each element's atoms, are 4.43 for La, 4.07 for Mo and −2.59 for O. A line's dipole needn't follow from the mean Born charges, since their principal values run from 1.51 to 5.35 for Mo and from −4.44 to −1.19 for O.", "An imaginary frequency means that in r²SCAN+U the crystal would distort along that vibration. Moving the atoms along the vibration at 222i cm⁻¹ would lower the space group to I-4.", "The remaining notes are on the crystal's structure and ground state.", "A U works against bonds between atoms of Mo or W, and favours moments in their place: in our tests with r²SCAN, it removed the pairs of MoO₂'s measured structure, and took the real La₂Mo₂O₇ from 9 to 67 meV per atom above the hull. This crystal has such bonds, so its energy above the hull is probably too high. Here such atoms have moments and lie near enough to bond, so those moments, the structure and any gap may be false."]}, "run_times": {"this_property": ["r²SCAN+U finite-difference Γ-point phonons with their ground state (32 atoms, 60 k-points, spin-polarised): 22 min on 16 vCPUs (AMD EPYC).", "r²SCAN+U single point with Berry-phase polarisation, 49 runs (32 atoms, 144 k-points, spin-polarised): 81 s to 6.0 min each on 16 vCPUs, summing to 2.0 h.", "HSE06 single point (32 atoms, 18 k-points, spin-polarised): 87 s on 16 vCPUs (AMD EPYC).", "HSE06 DFPT permittivity and Born charges with their ground state (32 atoms, 18 k-points, further k-points of its own for the field's response, spin-polarised): 50 min on 32 vCPUs (Intel Xeon).", "Together these used 66 vCPU-hours."]}}